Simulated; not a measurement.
{"material": "KSn2", "space_group": "P6_3/mmc (194)", "method": "Plane-wave PAW DFT in our DFT code, on a perfect, fully ordered crystal, which may really be disordered, or stable only at another pressure or temperature. The main method, r²SCAN, relaxed it at 0 K within its space group, and searched its primitive cell for a lower electronic or magnetic state. Its Fermi surface is in r²SCAN, PBEsol, LAK (the meta-GGA of Lebeda, Aschebrock and Kümmel), HSE06 and r²SCAN with spin–orbit coupling, all from that structure and any moments, with no further search. Spin–orbit coupling is left out unless it's named. The interpolated bands were cut into sheets at a row of energies, for a thermal mean at 295 K, and Chambers's formula was summed over the electrons' semiclassical orbits on them, without magnetic breakdown. Except in any section on phonons, the scattering isn't calculated. Every state is assumed to have either the same mean free path λ or the same relaxation time, whose size then cancels from the weak-field Hall coefficient. In r²SCAN with spin–orbit coupling the sheets are the program's coarser ones, since the run with the usual ones failed. The Hall tensors for assumed scattering in r²SCAN with spin–orbit coupling, at 295 K, and any bands' parts of them, come instead from further runs, in which our own code summed the weak-field limit of Chambers's formula over the sheets' triangles, with no orbits. Those sheets were cut at the usual accuracy, though in r²SCAN with spin–orbit coupling without the program's optional refinement.", "definitions": "The Hall tensor R is that of E = (R B) × J, and is negative for electrons. Its mean is a third of its trace. The Hall density is 1/|eR|, from that mean, and counts the carriers only for a single round pocket. ρλ is the resistivity times an equal path, and its mean is that of the mean conductivity. The Hall mobility is the size of the mean R over the mean resistivity, so in an anisotropic metal it mixes directions. It's left out where the anisotropy is extreme, or puts it above the mobility for every choice of axes. The ballistic conductance is per area of the named plane. x lies along a, y in the plane of a and b, and z at right angles to both.", "tests": "Our tests, as shares of a Hall tensor's largest component (or of 0.5e-10 m³/C, if that is more), for assumed scattering: in the main method, finer meshes and sheets moved about 4,000 metals' tensors at 0 K by a median 0.3%, about one in 100 by over 10%, and the worst by 56%. Our own sum over the triangles stands in for the orbits where the usual sheets failed, where ρλ differs over tenfold between directions, or where the tensors at 0 and 295 K lie very far apart. In PBEsol, VASP with BoltzTraP2 repeated 131 cells of up to 8 atoms within a median 2.5% for equal paths and 5% for equal times, though a tenth were over about 20% off, and the worst 73%. The finer settings moved the mean transverse magnetoresistance at 100 T nm by a median 0.3% of itself and up to 20%, where it's over 0.001%. HSE06's k-mesh is twice as coarse as the others', and neither it nor the phonons' meshes were tested.", "lab_check": "Our Hall coefficients missed their lab check, which was fixed beforehand for equal paths. In 15 nonmagnetic compounds at room temperature, two of them silicides and none an aluminide, the main method's differed from the measured ones by a median 59%, with one sign wrong, and 5 of 14 elements' signs were wrong too. For equal times the compounds' differed by 57%, with no sign wrong. With the phonons' own scattering they differed by 39%, with no sign wrong, in the 14 that gave a value. Most of the measurements are of films or were read off figures, and three doubtful ones were left out. Other studies of three of our worst misses, which we looked for only afterwards, differ from those used by up to tenfold and lie nearer to ours, so these figures may overstate our errors up to twofold.", "series": ["Crystals in P6_3/mmc with 4 K and 2+6 X in the primitive cell: Hall coefficients"], "doubts": ["Some of these results are doubtful; see the notes after them."], "with_the_phonons'_scattering": "Its phonons weren't calculated, so its stability is unchecked too.", "Hall_coefficient_at_295_K_for_assumed_scattering_1e-10_m3_C": {"r²SCAN": {"equal_mean_free_paths": {"field along a": 0.043, "field along c": -4.33, "mean": -1.41}, "equal_relaxation_times": {"field along a": 0.182, "field along c": -4.09, "mean": -1.24}}, "PBEsol": {"equal_mean_free_paths": {"field along a": -0.022, "field along c": -4.53, "mean": -1.52}, "equal_relaxation_times": {"field along a": 0.568, "field along c": -4.14, "mean": -1.0}}, "LAK": {"equal_mean_free_paths": {"field along a": 0.101, "field along c": -4.54, "mean": -1.45}, "equal_relaxation_times": {"field along a": 0.35, "field along c": -4.09, "mean": -1.13}}, "HSE06": {"equal_mean_free_paths": {"field along a": -0.052, "field along c": -4.35, "mean": -1.49}, "equal_relaxation_times": {"field along a": 0.244, "field along c": -4.17, "mean": -1.23}}, "r²SCAN with spin–orbit coupling": {"equal_mean_free_paths": {"field along a": -0.236, "field along c": -4.1, "mean": -1.52}, "equal_relaxation_times": {"field along a": -0.137, "field along c": -4.04, "mean": -1.44}}}, "its_mean_for_equal_paths": {"sign": "All 5 methods with a value have it negative, though they share that assumption.", "range_across_methods_1e-10_m3_C": 0.11, "as_percent_of_their_mean_size": 7.4}, "from_that_mean": {"r²SCAN": {"sign": "as of electrons", "Hall_density_1e22_per_cm3": 4.42, "Hall_density_per_atom": 1.37, "Hall_mobility_for_each_nm_of_path_cm2_V_s": 0.831}, "PBEsol": {"sign": "as of electrons", "Hall_density_1e22_per_cm3": 4.09, "Hall_density_per_atom": 1.27, "Hall_mobility_for_each_nm_of_path_cm2_V_s": 0.886}, "LAK": {"sign": "as of electrons", "Hall_density_1e22_per_cm3": 4.32, "Hall_density_per_atom": 1.34, "Hall_mobility_for_each_nm_of_path_cm2_V_s": 0.857}, "HSE06": {"sign": "as of electrons", "Hall_density_1e22_per_cm3": 4.2, "Hall_density_per_atom": 1.31, "Hall_mobility_for_each_nm_of_path_cm2_V_s": 0.873}, "r²SCAN with spin–orbit coupling": {"sign": "as of electrons", "Hall_density_1e22_per_cm3": 4.09, "Hall_density_per_atom": 1.27, "Hall_mobility_for_each_nm_of_path_cm2_V_s": 0.876}}, "by_band_in_r²SCAN_for_equal_paths": {"about": "The bands near the Fermi level, upwards in energy, but for those with next to no part. Two that a screw axis sticks together on a face of the zone count as one.", "bands": [{"percent_of_the_conductivity": 0.0, "part_of_the_mean_Hall_coefficient_1e-10_m3_C": 0.009}, {"percent_of_the_conductivity": 55.2, "part_of_the_mean_Hall_coefficient_1e-10_m3_C": 3.13}, {"percent_of_the_conductivity": 44.8, "part_of_the_mean_Hall_coefficient_1e-10_m3_C": -4.56}]}, "magnetoresistance": {"about": "The rise of the resistivity in a field, in % and to no finer than 0.001, for equal paths. It depends only on the field times the path. A mean is over fields and currents along x, y and z. These values have no lab check.", "transverse_mean": {"r²SCAN": {"100 T nm": 2.4, "1000 T nm": 51.0}, "PBEsol": {"100 T nm": 2.2, "1000 T nm": 51.0}, "LAK": {"100 T nm": 2.5, "1000 T nm": 52.0}, "HSE06": {"100 T nm": 2.4, "1000 T nm": 51.0}, "r²SCAN with spin–orbit coupling": {"100 T nm": 3.1, "1000 T nm": 60.0}}, "longitudinal_mean": {"r²SCAN": {"100 T nm": 1.1, "1000 T nm": 17.0}, "PBEsol": {"100 T nm": 0.94, "1000 T nm": 17.0}, "LAK": {"100 T nm": 1.1, "1000 T nm": 17.0}, "HSE06": {"100 T nm": 1.0, "1000 T nm": 17.0}, "r²SCAN with spin–orbit coupling": {"100 T nm": 0.92, "1000 T nm": 13.0}}, "in_r²SCAN_at_100_T_nm": {"field along x": {"current along x": 1.1, "current along y": 2.3, "current along z": 2.5}, "field along y": {"current along x": 2.2, "current along y": 1.2, "current along z": 2.6}, "field along z": {"current along x": 2.3, "current along y": 2.3, "current along z": 0.88}}}, "Fermi_surface": {"r²SCAN": {"rho_lambda_1e-16_ohm_m2": {"along a": 16.4, "along c": 18.4, "mean": 17.0}, "mean_speed_1e5_m_s": 8.82, "ballistic_conductance_1e15_S_m2": {"(0001)": 0.376, "(10-10)": 0.425, "(11-20)": 0.446, "(10-11)": 0.447}}, "PBEsol": {"rho_lambda_1e-16_ohm_m2": {"along a": 16.6, "along c": 18.7, "mean": 17.2}, "mean_speed_1e5_m_s": 8.29, "ballistic_conductance_1e15_S_m2": {"(0001)": 0.369, "(10-10)": 0.42, "(11-20)": 0.441, "(10-11)": 0.441}}, "LAK": {"rho_lambda_1e-16_ohm_m2": {"along a": 16.3, "along c": 18.2, "mean": 16.9}, "mean_speed_1e5_m_s": 9.0, "ballistic_conductance_1e15_S_m2": {"(0001)": 0.379, "(10-10)": 0.428, "(11-20)": 0.448, "(10-11)": 0.451}}, "HSE06": {"rho_lambda_1e-16_ohm_m2": {"along a": 16.4, "along c": 18.4, "mean": 17.0}, "mean_speed_1e5_m_s": 9.58, "ballistic_conductance_1e15_S_m2": {"(0001)": 0.374, "(10-10)": 0.424, "(11-20)": 0.446, "(10-11)": 0.447}}, "r²SCAN with spin–orbit coupling": {"rho_lambda_1e-16_ohm_m2": {"along a": 16.6, "along c": 19.2, "mean": 17.4}, "mean_speed_1e5_m_s": 8.51, "ballistic_conductance_1e15_S_m2": {"(0001)": 0.36, "(10-10)": 0.418, "(11-20)": 0.436, "(10-11)": 0.438}}}, "at_0_K": {"Hall_coefficient_1e-10_m3_C": {"r²SCAN": {"equal_mean_free_paths": {"field along a": 0.049, "field along c": -3.88, "mean": -1.26}, "equal_relaxation_times": {"field along a": 0.171, "field along c": -4.09, "mean": -1.25}}}, "largest_change_of_a_component_with_finer_meshes_and_sheets_in_r²SCAN": {"equal_mean_free_paths": {"1e-10_m3_C": 0.051, "percent_of_the_largest_component": 1.3}, "equal_relaxation_times": {"1e-10_m3_C": 0.02, "percent_of_the_largest_component": 0.5}}}, "copper_calculated_likewise": {"Hall_coefficient_at_295_K_1e-10_m3_C": {"with_the_phonons'_scattering": {"r²SCAN": -0.399, "PBEsol": -0.389, "RPBE": -0.477}, "equal_mean_free_paths": {"r²SCAN": -0.357, "PBEsol": -0.358, "LAK": -0.35, "HSE06": -0.375}, "equal_relaxation_times": {"r²SCAN": -0.452, "PBEsol": -0.453, "LAK": -0.444, "HSE06": -0.472}}, "transverse_magnetoresistance_at_100_T_nm_percent": {"r²SCAN": 0.027, "PBEsol": 0.027, "LAK": 0.027, "HSE06": 0.028}}, "structure_in_r²SCAN": {"conventional_cell": {"lengths_A": [6.426, 6.426, 10.446], "angles_deg": [90.0, 90.0, 120.0]}, "primitive_vectors_A": [[6.426, 0.0, 0.0], [-3.213, 5.5651, 0.0], [0.0, 0.0, 10.446]], "fractional_sites": [["K", 0.3333, 0.6667, 0.0656], ["K", 0.6667, 0.3333, 0.5656], ["K", 0.6667, 0.3333, 0.9344], ["K", 0.3333, 0.6667, 0.4344], ["Sn", 0.0, 0.0, 0.0], ["Sn", 0.0, 0.0, 0.5], ["Sn", 0.8308, 0.6617, 0.25], ["Sn", 0.3383, 0.1692, 0.25], ["Sn", 0.8308, 0.1692, 0.25], ["Sn", 0.1692, 0.3383, 0.75], ["Sn", 0.6617, 0.8308, 0.75], ["Sn", 0.1692, 0.8308, 0.75]]}, "notes_on_the_results": {"doubts": ["In HSE06 the program warned of a possible lower state, with a gap or unpaired spins, though true metals can get that warning too. None was searched for.", "In r²SCAN its bands' parts of the mean Hall coefficient for equal paths nearly cancel, so unequal scattering could change even its sign."]}, "run_times": ["r²SCAN relaxation of the crystal, with a search for lower electronic states, in our DFT code (12 atoms): 122 s on 32 vCPUs (AMD EPYC 9755).", "r²SCAN Fermi sheets at 295 K, with their orbits in a magnetic field, in our DFT code (12 atoms): 291 s on 16 vCPUs (Intel Xeon).", "r²SCAN Fermi sheets at 0 K, with their orbits in a magnetic field, in our DFT code, 2 runs (12 atoms): 35 to 111 s each on 16 vCPUs (Intel Xeon).", "PBEsol Fermi sheets at 295 K, with their orbits in a magnetic field, in our DFT code (12 atoms): 391 s on 16 vCPUs (Intel Xeon).", "LAK Fermi sheets at 295 K, with their orbits in a magnetic field, in our DFT code (12 atoms): 186 s on 16 vCPUs (AMD EPYC).", "HSE06 Fermi sheets at 295 K, with their orbits in a magnetic field, in our DFT code (12 atoms): 225 s on 16 vCPUs (Intel Xeon).", "r²SCAN with spin–orbit coupling Fermi sheets at 295 K, with their orbits in a magnetic field, in our DFT code, in which at least one calculation stopped for want of memory: 284 s on 16 vCPUs (Intel Xeon).", "r²SCAN with spin–orbit coupling Fermi sheets at 295 K, with their orbits in a magnetic field, in our DFT code (12 atoms): 67 s on 16 vCPUs (AMD EPYC).", "r²SCAN with spin–orbit coupling Fermi sheets at 295 K, for the sum over their triangles, in our DFT code (12 atoms): 186 s on 16 vCPUs (Intel Xeon)."]}